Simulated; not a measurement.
{"formula": "BaHgCr2O8", "space_group": "R-3", "property": "electric field gradients and quadrupole couplings", "method": {"name": "r²SCAN", "program": "dft", "known_error": "These runs use's own PAW data, which differ from the ground state's."}, "notes": ["The gradients are for atoms at rest. Vzz is the tensor's principal value of largest size. A coupling is the size of eQVzz/h, for the isotope's tabulated quadrupole moment Q (Stone, IAEA, INDC(NDS)-0833, 2021). A site's number counts its element's sites in the structure's order.", "Spin–orbit coupling is left out, which can move the gradients at and beside Hg. In our tests it moved some heavy elements' by next to nothing, and Bi's in Bi₂Se₃ by over half.", "We haven't compared a gradient at Hg with measurement, so the known error doesn't cover it.", "The remaining notes are on the crystal's structure and ground state.", "The gap in r²SCAN is typically 20 to 30% too narrow, by our tests."], "structure": {"cell": {"a": 5.201, "c": 22.21}, "sites": [["Ba", "3a", 0, 0, 0], ["Hg", "3b", 0, 0, 0.5], ["Cr", "6c", 0, 0, 0.2502], ["O", "6c", 0, 0, 0.3238], ["O", "18f", 0.0193, 0.3115, 0.7717]], "relaxed_in": "r²SCAN", "starting_structure": "a calculated one from the Alexandria database"}, "values": {"sites": {"Ba": {"Vzz_1e21_V_per_m2": -5.71, "asymmetry": 0.0, "isotope": "137Ba", "quadrupole_coupling_size_MHz": 32.6, "highest_NQR_line_MHz": 16.3}, "Hg": {"Vzz_1e21_V_per_m2": -1.21, "asymmetry": 0.0, "Vzz_axis": "along c", "isotope": "201Hg", "quadrupole_coupling_size_MHz": 11.4, "highest_NQR_line_MHz": 5.68}, "Cr": {"Vzz_1e21_V_per_m2": 2.13, "asymmetry": 0.0, "isotope": "53Cr", "quadrupole_coupling_size_MHz": 7.71, "highest_NQR_line_MHz": 3.85}, "O1": {"Vzz_1e21_V_per_m2": 2.73, "asymmetry": 0.0, "isotope": "17O", "quadrupole_coupling_size_MHz": 1.69, "highest_NQR_line_MHz": 0.506}, "O2": {"Vzz_1e21_V_per_m2": 3.94, "asymmetry": 0.61, "isotope": "17O", "quadrupole_coupling_size_MHz": 2.44, "highest_NQR_line_MHz": 0.688}}}, "ground_state": {"method": "r²SCAN", "program": "dft", "energy_above_hull_meV_per_atom": 27, "magnetic_order": "none"}, "run_times": {"this_property": ["r²SCAN single point with electric field gradients (12 atoms, 196 k-points): 14 s on 4 vCPUs (Intel Xeon)."]}}